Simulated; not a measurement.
{"formula": "Li4Sr3As2P2", "space_group": "Immm", "property": "spin–orbit splittings at the band edges", "method": {"name": "r²SCAN with spin–orbit coupling", "program": "dft", "known_error": "In our tests on 11 semiconductors with no atom heavier than tellurium, r²SCAN's split-off energies were typically 5% under the measured ones (in Carrier and Wei, arXiv:cond-mat/0403409), while its gaps are usually too narrow, and its spin splittings have had only one test against measurement (Sakano et al., arXiv:1205.3005)."}, "notes": ["The bands, and so the gap, were made self-consistent with spin–orbit coupling, with no atom moved.", "The crystal has an inversion, which with time reversal keeps every level twofold, so no band's spins are split.", "Coordinates of k are in the reciprocal axes of the conventional cell."], "caution": "The crystal's structure or ground state is in some doubt; see the notes after the results.", "structure": {"cell": {"a": 4.474, "b": 6.884, "c": 14.819}, "sites": [["Li", "8l", 0, 0.3033, 0.3252], ["Sr", "2a", 0, 0, 0], ["Sr", "4j", 0.5, 0, 0.3713], ["As", "4i", 0, 0, 0.2111], ["P", "4h", 0, 0.1659, 0.5]], "relaxed_in": "r²SCAN", "starting_structure": "a calculated one from the Open Quantum Materials Database"}, "values": {"r²SCAN_gap_without_the_coupling_eV": 0.31, "r²SCAN_gap_with_the_coupling_eV": 0.3, "valence_top_at": "zone-boundary point k = (0, 0, 1)", "conduction_bottom_at": "near k = (0, 0.5, 0)", "valence_spin_splitting_meV": 0, "valence_spin_splitting_coefficient_α_eV_Å": 0, "conduction_spin_splitting_meV": 0, "conduction_spin_splitting_coefficient_α_eV_Å": 0}, "ground_state": {"method": "r²SCAN", "program": "dft", "energy_above_hull_meV_per_atom": 0, "magnetic_order": "none"}, "notes_on_the_results": {"notes": ["Without the coupling, neither edge is a threefold level that lies clear of the other bands, so no split-off energy is given.", "The remaining notes are on the crystal's structure and ground state.", "In r²SCAN, a gap as narrow as this crystal's is often half the real one, or less."]}, "run_times": {"this_property": ["r²SCAN+SOC single point with band energies (11 atoms, 64 k-points, with a search for the band edges over many further k-points): 13 s on 16 vCPUs (Intel Xeon)."]}}